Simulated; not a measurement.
{"material": "Pm-3m ZrRu(110) on P4/mmm MnPt(110)", "family": "joints between two conductors", "design": {"substrate": "MnPt", "film": "ZrRu", "fit": 1}, "method": "One abrupt interface between two stoichiometric slabs in vacuum, at 0 K, with the film strained to the substrate. Indices are on the axes of each space group's standard setting. Each crystal was relaxed beforehand in r²SCAN+rVV10 in VASP. The learned potential PET-MAD ranked its faces and endings, and with D3 chose the arrangement, and but for magnetic metals and some other magnets set the film's thinning and inner displacements and each slab's far face, which DFT holds as they are. r²SCAN+rVV10 in our DFT code (PAW, 480 eV, dipole correction) relaxed up to 6 Å on each side of the interface, and the same atoms of each slab alone, for up to three pairs of endings. The values are those of the pair with the highest work of separation less the cost of its two cuts, which is the potential's less what the bare slabs gain in DFT.", "check_against_measurements": {"summary": "The works were compared with published values for 30 pairs. The 6 pairs of solid elements, whose values rest on estimated surface energies, were 0.27 J/m² off (root mean square), but the 24 of a metal on a carbide, nitride or boride, mostly measured as liquid drops and then raised by 28% (the median by which the solid metals' calculated surface energies exceed their liquids' measured surface tensions), were 1.3 J/m² too high on average, and their differences hardly beat predicting none (1.15 against 1.26 J/m²). The work functions of 41 faces, nearly all of elements, were 0.31 eV off, and 0.11 eV too low on average. Works between other compounds, and the distance, are unchecked. About a fifth of the library was added after this comparison: most of its magnets, ordered alloys and semimetals, every crystal of over 24 atoms, and those with Pr, Nd or a noble gas.", "properties": {"work of separation": {"bar": "missed, with an error in a change of 1.18 J/m², against a bar of 0.45 and 1.44 for predicting no change", "least_change_taken_as_resolved": "1.45 J/m²"}, "contact potential": {"bar": "missed, with an error in a change of 0.41 eV, against a bar of 0.30 and 0.82 for predicting no change", "least_change_taken_as_resolved": "0.45 eV"}}}, "warnings": ["r²SCAN often makes a magnetic metal's moments too large, as it may MnPt's.", "Nothing tests whether the two crystals would react, or whether this interface could be grown. Other faces, endings or oxygen contents can give very different values."], "substrate": {"formula": "MnPt", "space_group": "P4/mmm", "lattice_lengths_A": [2.826, 2.826, 3.649], "face": "(110)", "cells_in_the_ending": 1, "outer_planes_before_relaxing": "MnPt, MnPt at 2.0 Å", "bare_work_function_eV": 4.57}, "film": {"formula": "ZrRu", "space_group": "Pm-3m", "lattice_lengths_A": [3.254, 3.254, 3.254], "face": "(110)", "cells_in_the_ending": 1, "outer_planes_before_relaxing": "ZrRu, ZrRu at 2.3 Å", "note": "The lattice lengths are the unstrained crystal's, and the bare levels the strained film's.", "bare_work_function_eV": 4.32}, "fit": "5 cells of ZrRu(110) on 5 of MnPt(110), with [1-11] along [1-11], in 72.9 Å² and 110 atoms; the film is strained by +1.7% and −4.2% in the plane and +2.0% along its normal", "values": {"work_of_separation_J_per_m2": 4.17, "shortest_distance_across_A": 2.69, "contact_potential_eV": -0.25}, "standard_errors": {}, "definitions": {"work_of_separation_J_per_m2": "The energy to part the interface into two relaxed slabs, with the film still strained.", "shortest_distance_across_A": "The shortest distance between an atom of the substrate and one of the film.", "contact_potential_eV": "The film's work function less the substrate's, on the bare faces that join."}, "search": ["the learned potential PET-MAD, with D3's dispersion, relaxed 32 placings, and has a work of separation of 4.97 J/m² for this one", "MnPt ends, before relaxing and in one cell of its face, in MnPt, MnPt at 2.0 Å", "ZrRu ends, before relaxing and in one cell of its face, in ZrRu, ZrRu at 2.3 Å", "MnPt's (110) is (100) on the fcc-like axes that are often used for it", "the potential has no spin, and was given V in place of Mn", "in the search, magnetic MnPt kept its bulk's structure throughout"], "other_endings": [], "bonding": "shortest distance across 2.69 Å (Zr–Pt, the film's atom first); contacts within 1.17 times their covalent radii and 0.7 Å of both atoms' shortest: Zr–Pt 11.0 per nm² at 2.69–2.93 Å, Ru–Mn 11.0 per nm² at 2.73–3.15 Å, Ru–Pt 11.0 per nm² at 2.78–3.04 Å, Zr–Mn 13.7 per nm² at 2.81–3.29 Å", "magnetism": ["bulk MnPt is antiferromagnetic, with 4.0 µB on Mn, which came lowest from 6 collinear starts in VASP's r²SCAN before it was relaxed, by 72 meV for each magnetic atom; longer and non-collinear orders weren't tried, and the real crystal's may differ", "in our DFT code's spheres, which differ from VASP's, its magnetic atoms nearest the interface have 3.9 to 4.1 µB on Mn, against 4.2 µB on Mn at the bare face; inside the slab they have 4.0 µB on Mn", "MnPt's cells are counted as magnetic ones, and its slab's moments needn't cancel", "with spins started as in the bulk, the joined cell has −0.1 µB, and its parts −0.1"], "moments_of_the_structures_atoms_bohr_magnetons": [-0.04, -4.23, 4.04, -0.01, 0.0, -4.02, 4.0, 0.0, 0.02, -3.95, 4.06, 0.13, -0.04, -4.23, 4.04, -0.01, 0.0, -4.02, 4.01, -0.0, 0.04, -3.95, 3.92, 0.1, -0.04, -4.23, 4.04, -0.01, -0.0, -4.02, 4.0, 0.0, 0.05, -3.97, 4.06, 0.13, -0.04, -4.23, 4.04, -0.01, -0.0, -4.02, 4.01, -0.0, 0.05, -3.97, 3.92, 0.1, -0.04, -4.23, 4.04, -0.02, 0.0, -4.02, 4.01, 0.01, 0.04, -3.97, 3.94, 0.07, -0.0, -0.02, 0.0, 0.01, -0.0, -0.01, 0.0, -0.02, -0.08, 0.06, -0.0, -0.02, 0.0, -0.02, -0.0, -0.01, -0.02, 0.03, -0.08, 0.06, 0.01, 0.01, 0.0, -0.0, -0.0, -0.01, -0.01, 0.02, 0.02, 0.26, 0.0, -0.01, 0.0, -0.0, 0.0, 0.0, 0.0, 0.02, -0.03, 0.18, 0.0, -0.01, 0.0, -0.02, 0.0, 0.0, -0.01, 0.03, -0.03, 0.18], "structure": {"cell_A": [[3.649, 3.996, 0.0], [-10.946, 7.992, 0.0], [0.0, 0.0, 35.84]], "symbols": "Pt Mn Mn Pt Pt Mn Mn Pt Pt Mn Mn Pt Pt Mn Mn Pt Pt Mn Mn Pt Pt Mn Mn Pt Pt Mn Mn Pt Pt Mn Mn Pt Pt Mn Mn Pt Pt Mn Mn Pt Pt Mn Mn Pt Pt Mn Mn Pt Pt Mn Mn Pt Pt Mn Mn Pt Pt Mn Mn Pt Zr Ru Zr Ru Zr Ru Zr Ru Zr Ru Zr Ru Zr Ru Zr Ru Zr Ru Zr Ru Zr Ru Zr Ru Zr Ru Zr Ru Zr Ru Zr Ru Zr Ru Zr Ru Zr Ru Zr Ru Zr Ru Zr Ru Zr Ru Zr Ru Zr Ru", "substrate_atoms": 60, "positions_from_the_learned_potential_A": [[-5.47, 7.99, 7.08], [-7.3, 9.99, 7.08], [-7.3, 7.99, 9.08], [-5.47, 9.99, 9.08], [-5.47, 7.99, 11.08], [-7.3, 9.99, 11.08], [-7.3, 7.99, 13.08], [-5.47, 9.99, 13.08], [-5.47, 7.99, 15.08], [-7.3, 9.99, 15.08], [-7.3, 7.99, 17.07], [-5.47, 9.99, 17.07], [-1.82, 4.0, 7.08], [-3.65, 5.99, 7.08], [-3.65, 4.0, 9.08], [-1.82, 5.99, 9.08], [-1.82, 4.0, 11.08], [-3.65, 5.99, 11.08], [-3.65, 4.0, 13.08], [-1.82, 5.99, 13.08], [-1.82, 4.0, 15.08], [-3.65, 5.99, 15.08], [-3.65, 4.0, 17.07], [-1.82, 5.99, 17.07], [-5.47, 4.0, 7.08], [-7.3, 5.99, 7.08], [-3.65, 7.99, 9.08], [-5.47, 5.99, 9.08], [-5.47, 4.0, 11.08], [-7.3, 5.99, 11.08], [-3.65, 7.99, 13.08], [-5.47, 5.99, 13.08], [-5.47, 4.0, 15.08], [-7.3, 5.99, 15.08], [-3.65, 7.99, 17.07], [-5.47, 5.99, 17.07], [-9.12, 7.99, 7.08], [0.0, 2.0, 7.08], [0.0, 0.0, 9.08], [1.82, 2.0, 9.08], [-9.12, 7.99, 11.08], [0.0, 2.0, 11.08], [0.0, 0.0, 13.08], [1.82, 2.0, 13.08], [-9.12, 7.99, 15.08], [0.0, 2.0, 15.08], [0.0, 0.0, 17.07], [1.82, 2.0, 17.07], [1.82, 4.0, 7.08], [0.0, 5.99, 7.08], [0.0, 4.0, 9.08], [-1.82, 2.0, 9.08], [1.82, 4.0, 11.08], [0.0, 5.99, 11.08], [0.0, 4.0, 13.08], [-1.82, 2.0, 13.08], [1.82, 4.0, 15.08], [0.0, 5.99, 15.08], [0.0, 4.0, 17.07], [-1.82, 2.0, 17.07], [0.36, 2.39, 28.76], [2.18, 4.39, 28.48], [2.55, 2.79, 26.37], [-0.01, 3.99, 26.34], [0.36, 2.4, 23.99], [2.18, 4.39, 23.99], [2.49, 2.78, 21.62], [-0.01, 3.99, 21.61], [0.12, 2.26, 19.25], [2.2, 4.03, 19.13], [-0.37, 5.59, 28.76], [-2.2, 3.59, 28.48], [-1.83, 1.99, 26.37], [-0.74, 7.19, 26.34], [-0.37, 5.59, 23.99], [-2.2, 3.59, 23.99], [-1.83, 1.99, 21.65], [-4.35, 3.21, 21.64], [-0.13, 5.72, 19.25], [-2.22, 3.96, 19.13], [-5.48, 7.99, 28.76], [-7.31, 5.99, 28.48], [-3.29, 8.39, 26.37], [-5.85, 9.59, 26.34], [-5.48, 7.99, 23.99], [-7.31, 5.99, 23.99], [-3.31, 8.39, 21.68], [-5.84, 9.58, 21.67], [-5.48, 7.99, 19.3], [-7.31, 5.99, 19.3], [-4.75, 4.79, 28.76], [-2.93, 6.79, 28.48], [-2.56, 5.19, 26.37], [-5.12, 6.39, 26.34], [-4.75, 4.79, 23.99], [-2.93, 6.79, 23.99], [-2.5, 5.2, 21.62], [-5.12, 6.39, 21.67], [-4.85, 4.82, 19.4], [-3.0, 6.84, 19.38], [-6.21, 11.19, 28.76], [-8.04, 9.18, 28.48], [-7.67, 7.59, 26.37], [0.72, 0.8, 26.34], [-6.21, 11.19, 23.99], [-8.03, 9.19, 23.99], [-7.65, 7.59, 21.68], [0.68, 0.78, 21.64], [-9.77, 7.15, 19.4], [-7.98, 9.13, 19.39]], "relaxed_positions_A": [[-5.47, 7.99, 7.08], [-7.3, 9.99, 7.08], [-7.3, 7.99, 9.08], [-5.47, 9.99, 9.08], [-5.47, 7.99, 11.08], [-7.3, 9.99, 11.08], [-7.29, 7.99, 13.08], [-5.47, 10.0, 13.08], [-5.47, 7.99, 15.04], [-7.3, 9.96, 15.09], [-7.46, 7.88, 17.14], [-5.58, 9.87, 17.09], [-1.82, 4.0, 7.08], [-3.65, 5.99, 7.08], [-3.65, 4.0, 9.08], [-1.82, 5.99, 9.08], [-1.82, 4.0, 11.08], [-3.65, 5.99, 11.08], [-3.65, 4.0, 13.07], [-1.82, 6.0, 13.07], [-1.81, 3.99, 15.05], [-3.65, 6.02, 15.09], [-3.62, 3.96, 16.97], [-1.84, 5.96, 17.1], [-5.47, 4.0, 7.08], [-7.3, 5.99, 7.08], [-3.65, 7.99, 9.08], [-5.47, 5.99, 9.08], [-5.47, 4.0, 11.08], [-7.3, 5.99, 11.08], [-3.66, 7.99, 13.08], [-5.48, 5.99, 13.08], [-5.46, 4.0, 15.06], [-7.3, 5.99, 15.13], [-3.49, 8.11, 17.14], [-5.37, 6.11, 17.09], [-9.12, 7.99, 7.08], [0.0, 2.0, 7.08], [0.0, 0.0, 9.08], [1.82, 2.0, 9.08], [-9.12, 7.99, 11.08], [0.0, 2.0, 11.08], [-0.0, -0.0, 13.07], [1.82, 2.0, 13.07], [-9.13, 7.99, 15.06], [0.0, 2.0, 15.09], [-0.03, 0.04, 16.97], [1.84, 2.04, 17.1], [1.82, 4.0, 7.08], [0.0, 5.99, 7.08], [0.0, 4.0, 9.08], [-1.82, 2.0, 9.08], [1.82, 4.0, 11.08], [0.0, 5.99, 11.08], [-0.0, 4.0, 13.06], [-1.82, 2.0, 13.08], [1.81, 4.0, 15.05], [-0.0, 5.99, 15.09], [0.0, 4.0, 17.01], [-1.83, 2.0, 17.16], [0.36, 2.39, 28.79], [2.18, 4.39, 28.51], [2.55, 2.79, 26.4], [-0.01, 3.99, 26.38], [0.36, 2.39, 24.03], [2.19, 4.39, 24.03], [2.51, 2.78, 21.68], [-0.0, 3.99, 21.66], [0.17, 2.27, 19.29], [2.16, 4.11, 19.28], [-0.37, 5.59, 28.79], [-2.2, 3.59, 28.51], [-1.83, 1.99, 26.4], [-0.73, 7.19, 26.38], [-0.37, 5.59, 24.03], [-2.19, 3.59, 24.03], [-1.83, 2.0, 21.68], [-4.34, 3.21, 21.7], [-0.17, 5.72, 19.29], [-2.17, 3.87, 19.29], [-5.48, 7.99, 28.79], [-7.3, 5.99, 28.51], [-3.29, 8.39, 26.4], [-5.84, 9.59, 26.38], [-5.48, 7.99, 24.03], [-7.3, 5.99, 24.03], [-3.3, 8.39, 21.7], [-5.84, 9.59, 21.72], [-5.48, 7.99, 19.31], [-7.3, 5.99, 19.42], [-4.75, 4.79, 28.79], [-2.93, 6.79, 28.51], [-2.56, 5.19, 26.4], [-5.11, 6.39, 26.38], [-4.75, 4.79, 24.03], [-2.92, 6.79, 24.03], [-2.52, 5.21, 21.68], [-5.12, 6.39, 21.72], [-4.82, 4.79, 19.37], [-2.95, 6.79, 19.51], [-6.21, 11.18, 28.79], [-8.03, 9.18, 28.51], [-7.67, 7.59, 26.4], [0.72, 0.79, 26.38], [-6.21, 11.19, 24.03], [-8.03, 9.19, 24.03], [-7.65, 7.59, 21.7], [0.69, 0.78, 21.7], [-9.78, 7.19, 19.37], [-8.0, 9.19, 19.51]], "largest_force_eV_per_A": 0.052}, "run_times": ["structure search with the learned potential PET-MAD and D3 (110 atoms): 116 s on 16 vCPUs (AMD EPYC).", "r²SCAN+rVV10 relaxation of a slab in our DFT code, 3 runs (50 to 110 atoms): 34 to 2,601 s each on 16 vCPUs (AMD EPYC).", "r²SCAN+rVV10 single point of a slab in our DFT code (110 atoms): 822 s on 60 vCPUs (AMD EPYC).", "r²SCAN+rVV10 single point of a slab in our DFT code, 2 runs (50 to 60 atoms): 69 to 176 s each on 16 vCPUs (Intel Xeon)."]}